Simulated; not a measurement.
{"formula": "NbPt5Zn4", "space_group": "P4/mmm", "property": "plasma frequency and Fermi velocity", "method": {"name": "r²SCAN", "program": "The DFT code and BoltzTraP2 26.3.1", "known_error": "In our tests on 28 metals, its plasma frequencies missed the measured ones by 13% in the median and were mostly too high, most of all in the magnets Fe and FeSn, at 1.7 and 2.6 times the measured."}, "notes": ["BoltzTraP2 interpolated the bands from 900 irreducible k-points. The sums over the Fermi surface are at 300 K, without spin–orbit coupling. The plasma frequency is Drude's, unscreened. All electrons are taken to have one mean free path λ, which isn't calculated. Correlations that make electrons heavier are left out."], "structure": {"cell": {"a": 2.852, "c": 17.905}, "sites": [["Nb", "1a", 0, 0, 0], ["Pt", "1d", 0.5, 0.5, 0.5], ["Pt", "2h", 0.5, 0.5, 0.1096], ["Pt", "2h", 0.5, 0.5, 0.3056], ["Zn", "2g", 0, 0, 0.2096], ["Zn", "2g", 0, 0, 0.4029]], "relaxed_in": "r²SCAN", "starting_structure": "a calculated one from the Alexandria database"}, "values": {"plasma_frequency_eV": 5.93, "rms_fermi_velocity_1e5_m_per_s": 8.27, "resistivity_times_mean_free_path_1e-16_ohm_m2": 12.2, "lowest_plasma_frequency_eV": 5.8, "highest_plasma_frequency_eV": 6.18, "resistivity_times_mean_free_path_along_best_axis_1e-16_ohm_m2": 11.2, "resistivity_times_mean_free_path_along_worst_axis_1e-16_ohm_m2": 12.8}, "ground_state": {"method": "r²SCAN", "program": "dft", "energy_above_hull_meV_per_atom": 9, "magnetic_order": "none"}, "notes_on_the_results": {"notes": ["The plasma frequency is 5.80 eV in the ab plane and 6.18 along c, with a root mean square of 5.93. On their own k-mesh, these sums have 0.29 states per eV and atom at the Fermi level.", "The resistivity times λ is 12.8 × 10⁻¹⁶ Ω m² in the ab plane and 11.2 along c, with a harmonic mean of 12.2."]}, "run_times": {"this_property": ["r²SCAN single point with band energies (10 atoms, 392 k-points, bands at 70 k-points): 25 s on 4 vCPUs (AMD EPYC).", "r²SCAN single point with band energies, 6 runs (10 atoms, 392 k-points): from 12 s (bands at 320 k-points) to 27 s (bands at 900 k-points) on 16 vCPUs (AMD EPYC), summing to 1.8 min.", "BoltzTraP2, band interpolation and Boltzmann transport, 4 runs (10 atoms, 13 bands): from 24 s (70 irreducible k-points) to 40 s (900 irreducible k-points) on 4 vCPUs (Intel Xeon), summing to 2.0 min.", "Together these used 38 vCPU-minutes."]}}